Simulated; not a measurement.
{"formula": "SrCo2V2O8", "space_group": "I4_1cd", "property": "dielectric response", "method": {"name": "r²SCAN+U (U = 2.3 eV on Co and 1 eV on V) finite displacements for the vibrations and the Born charges, by forces and Berry phases, and HSE06 perturbation theory for the electronic permittivity, at 0 K, in its magnetic order", "program": "dft", "known_error": "In our tests of this method on magnetic insulators in which HSE06 gave a value, most of them with a U, the electronic permittivity was typically 5% from the measured one (12 crystals, whose mean errors reached 10%), and the static one typically 7% (15, many measured at room temperature, whose mean errors reached 21%)."}, "notes": ["Perturbation theory here doesn't take r²SCAN with spin, so the electronic permittivity is HSE06's, on the same structure.", "The indices and the reflectance, at normal incidence, hold well below the gap and above the vibrations, and the polarisability is by Clausius and Mossotti's relation. A single permittivity is a mean over directions, and the single index and the reflectance follow from the mean electronic permittivity. The principal indices are listed lowest first, and the birefringence is their spread.", "Tensors have x along a and y in the plane of a and b, and a Born tensor is that of the atom at its site's listed position, with a row for each direction of the field. An element's sites are numbered in the structure's order.", "The listed frequencies are harmonic, at Γ and transverse, with each degenerate set given once. Stability away from Γ wasn't calculated.", "The static permittivity is for a cell that keeps its shape, so it leaves out any part from a piezoelectric strain.", "The remaining notes are on the crystal's structure and ground state.", "In our tests on oxides, the gap in r²SCAN with a U missed measured ones by 0.5 eV on average, and was about as often too wide as too narrow.", "r²SCAN+U can choose the wrong magnetic order, or give one to a crystal that really has none."], "structure": {"cell": {"a": 12.256, "c": 8.457}, "sites": [["Sr", "8a", 0, 0, 0], ["Co", "16b", 0.1666, 0.1702, 0.2883], ["V", "16b", 0.0796, 0.2616, 0.9178], ["O", "16b", 0.0007, 0.173, 0.3197], ["O", "16b", 0.0035, 0.3554, 0.5076], ["O", "16b", 0.1559, 0.1831, 0.048], ["O", "16b", 0.1594, 0.332, 0.782]], "relaxed_in": "r²SCAN+U (U = 2.3 eV on Co and 1 eV on V)", "starting_structure": "a calculated one from the Materials Project"}, "values": {"static_permittivity": 12.7, "electronic_permittivity": 4.19, "ionic_permittivity": 8.53, "refractive_index": 2.05, "principal_refractive_indices": [2.039, 2.051, 2.051], "birefringence": 0.013, "reflectance_below_the_gap": 0.118, "electronic_polarisability_Å3_per_formula_unit": 19.5, "static_permittivity_tensor": [[12.6, 0, 0], [0, 12.6, 0], [0, 0, 12.9]], "electronic_permittivity_tensor": [[4.21, 0, 0], [0, 4.21, 0], [0, 0, 4.16]], "born_charges_e": [{"site": "Sr", "mean": 2.74, "tensor": [[2.88, -0.12, 0], [0.16, 2.88, 0], [0, 0, 2.46]]}, {"site": "Co", "mean": 2.48, "tensor": [[2.43, -0.11, 0.36], [-0.01, 2.49, -0.35], [0.08, -0.1, 2.52]]}, {"site": "V", "mean": 3.85, "tensor": [[4.08, -0.04, -0.02], [-0.03, 3.72, 0.18], [-0.07, -0.3, 3.76]]}, {"site": "O1", "mean": -1.82, "tensor": [[-2.25, 1.04, 0.71], [0.93, -1.89, -0.5], [0.72, -0.61, -1.34]]}, {"site": "O2", "mean": -1.95, "tensor": [[-2.34, -1.0, -0.74], [-0.96, -2.0, -0.64], [-0.72, -0.69, -1.52]]}, {"site": "O3", "mean": -1.95, "tensor": [[-1.97, 0.84, -1.16], [0.59, -1.59, 0.63], [-1.05, 0.89, -2.3]]}, {"site": "O4", "mean": -1.97, "tensor": [[-2.08, -0.73, 1.22], [-0.55, -1.48, 0.67], [1.05, 0.79, -2.35]]}], "infrared_active_frequencies_cm-1": [60, 73, 87, 98, 105, 113, 132, 137, 146, 148, 149, 156, 166, 169, 183, 188, 196, 207, 209, 219, 223, 231, 241, 247, 255, 272, 275, 297, 309, 322, 334, 341, 345, 353, 369, 386, 388, 392, 394, 400, 406, 427, 433, 440, 449, 743, 753, 764, 772, 789, 795, 795, 825, 830, 873, 880, 883], "permittivity_that_each_adds": [1.38, 0.84, 0.24, 0.7, 0.03, 0.27, 0.0, 0.01, 0.06, 0.0, 0.0, 0.01, 0.32, 0.07, 1.01, 0.04, 0.06, 0.06, 0.03, 0.06, 0.41, 0.0, 0.08, 0.15, 0.68, 0.01, 0.0, 0.03, 0.0, 0.0, 0.15, 0.09, 0.0, 0.06, 0.01, 0.03, 0.0, 0.08, 0.02, 0.0, 0.07, 0.0, 0.0, 0.0, 0.0, 0.0, 0.39, 0.8, 0.11, 0.02, 0.0, 0.0, 0.03, 0.06, 0.0, 0.0, 0.03], "other_optical_frequencies_cm-1": [58, 74, 88, 108, 120, 125, 129, 134, 140, 155, 160, 165, 175, 182, 188, 196, 200, 204, 208, 222, 225, 231, 256, 262, 277, 291, 294, 295, 296, 310, 322, 344, 363, 365, 368, 387, 388, 397, 410, 414, 416, 428, 435, 444, 465, 735, 741, 748, 765, 780, 798, 829, 832, 840, 890, 905, 927], "highest_polar_longitudinal_frequency_cm-1": 919}, "ground_state": {"method": "r²SCAN+U", "program": "dft", "energy_above_hull_meV_per_atom": 0, "magnetic_order": "antiferromagnetic"}, "notes_on_the_results": {"notes": ["Of the 8.53 that the ions add to the mean permittivity, 1.38 comes from the vibration at 60 cm⁻¹ (kinetic energy 48% Sr, 24% O and 22% V), 1.01 from that at 183 cm⁻¹ (56% O, 20% V and 16% Co) and 0.84 from that at 73 cm⁻¹ (79% Sr and 11% O). The polar vibrations' mean frequency, weighted by what each adds and taken over inverse squares, is 106 cm⁻¹.", "The lowest optical vibration's kinetic energy is 44% O, 31% V and 19% Co, and the highest one's 75% O and 25% V.", "A comparison in PBEsol, with a U of 3.32 eV on Co and 2.4 eV on V, on the crystal relaxed again, gave no result. One of its runs stopped before its end. That relaxation, and any run in PBEsol with phonons or Berry phases, count in this record's times, but not in its values."]}, "run_times": {"this_property": ["r²SCAN+U finite-difference Γ-point phonons with their ground state (52 atoms, 32 k-points, spin-polarised): 59 min on 16 vCPUs (AMD EPYC).", "r²SCAN+U single point with Berry-phase polarisation, 40 runs (52 atoms, 4×4×4 k-mesh, spin-polarised): 93 s to 7.9 min each on 16 vCPUs, summing to 3.4 h.", "HSE06 single point (52 atoms, 3×3×3 k-mesh, spin-polarised): 2.3 h on 16 vCPUs (Intel Xeon).", "HSE06 DFPT permittivity and Born charges with their ground state (52 atoms, 3×3×3 k-mesh, further k-points of its own for the field's response, spin-polarised): 74 min on 32 vCPUs (Intel Xeon).", "PBEsol+U single point, 3 runs (52 atoms, spin-polarised): from 29 s (3×3×3 k-mesh) to 2.5 min (81 k-points) on 16 vCPUs (Intel Xeon), summing to 3.8 min.", "PBEsol+U search for the lowest filling of the orbitals (52 atoms, 2×2×2 k-mesh, spin-polarised, light settings): 6.3 min on 16 vCPUs (Intel Xeon).", "PBEsol+U relaxation (52 atoms, 3×3×3 k-mesh, spin-polarised, 6 steps): 83 s on 16 vCPUs (Intel Xeon).", "PBEsol+U single point with band energies, 2 runs (52 atoms, 81 k-points, spin-polarised): 85 s (bands at 4 k-points) and 3.0 min (bands at 32 k-points) on 16 vCPUs (Intel Xeon).", "PBEsol+U DFPT Γ-point phonons, permittivity and Born charges with their ground state, unfinished (52 atoms, 32 k-points, spin-polarised): 7.5 h on 32 vCPUs (Intel Xeon).", "Together these used 390 vCPU-hours."]}}